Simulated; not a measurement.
{"material": "A free film of monoclinic (P2₁/c) HfO2 with (-101) faces, 8 layers of cations thick, at -1.5% biaxial strain, bare", "series": ["A free film of monoclinic (P2₁/c) HfO2 with (-101) faces, 8 layers of cations thick, bare. What changes is the strain.", "A free film of HfO2 with faces that come from the fluorite cube's {110}, 8 layers of cations thick, at -1.5% biaxial strain, bare. What changes is the phase and its face.", "A free film of a compound in the phase monoclinic (P2₁/c) with (-101) faces, 8 layers of cations thick, at -1.5% biaxial strain, bare. What changes is the compound."], "method": "Plane-wave PAW DFT in VASP 6.6.1, with static nuclei and a 600 eV cutoff, on a neutral periodic film of Hf16O32 with 14 Å of vacuum and a dipole correction. It was cut from the crystal's r²SCAN+rVV10 structure (indexed on a cell of 5.087, 5.183 and 5.249 Å at 90.0°, 99.3° and 90.0°), with a face of 5.105 × 6.592 Å at 90.0°. Energies are on a 2×1 k-mesh that is shifted off Γ. Levels are on a 2×2 one with Γ, which can miss a band's edge, and so are HSE06's energies, as differences from r²SCAN+rVV10's. One-shot HSE06 is HSE06's energy and levels on r²SCAN+rVV10's orbitals, without self-consistency. There is no vibrational energy, substrate or electrode. The learned potential PET-MAD, with an electrostatic term of ours, relaxed 381 arrangements of a face on 2 cuts of the crystal, with the inside held, and then 23 whole films. It also relaxed 6 starts made from the forms that like films take at another thickness or strain, in a smaller cell or in a like compound. With steps from PET-MAD, r²SCAN+rVV10 relaxed 1 structure. No larger cell was searched, and no other phase unless this film or a like one fell into it. Every atom was free, with no symmetry. The other functionals' values are single points on that structure and on its crystal's. By our own marks, a film keeps its phase if at most a twentieth of its middle layers' bonds break, as few are new, and as vectors they lie within 0.42 Å of the crystal's on average. A bond that moves by over 1.2 Å counts as broken.", "known_errors": ["r²SCAN+rVV10's bare surface energies, as means over Wulff shapes, against 17 measured on oxides, nearly all by calorimetry on powders: 28% off on average (our mark is 25%), and 7 are too large in size; the changes between them are 79% off (mark 50%), and 37 of 49 go the right way. This missed our marks. The measurements disagree too: monoclinic ZrO2 has 3.45 J/m² by its heat of solution (Radha et al., 2009), and 1.93 by that of adsorbing water (Drazin and Castro, 2015).", "r²SCAN+rVV10's shifts of the outer atoms, against 18 from diffraction on TiO2, Al2O3, MgO and ZnO: 64% off on average (our mark is 40%), and 12 are too large in size; 16 of 18 have the right sign. This missed our marks.", "The crystals' ionisation energies in HSE06, one-shot or self-consistent, against 9 from photoemission on oxides and GaN: 7% off on average (our mark is 10%), and 3 are too large in size; the changes between them are 71% off (mark 50%), and 24 of 27 go the right way. This missed our marks.", "A search with twice the effort, from another seed, found a lower form, by over 0.02 J/m², in 0 of 40 bare films that keep their phase. The largest gain was 0.00 J/m², or 0% of their mean surface energy.", "The records give the forms so found, but a film with no such start may have missed as much.", "In PBEsol, Quantum ESPRESSO's energies for each area differ from VASP's by 1.1% on average, in 82 of our bare films.", "On average over the 348 of our bare HfO2 films that had both, one-shot HSE06 differs from self-consistent HSE06 by 0.3% in the energy for each area, +0.05 eV (+0.6%) in the ionisation energy and +0.13 eV (+2.5%) in the gap.", "Another code, our DFT code, with its own PAW files, puts the polar, antipolar and tetragonal crystals' r²SCAN+rVV10 energies over the monoclinic's within 2.1 meV per cation of VASP's, and within 3.5%."], "thickness_at_the_crystal's_density_nm": 1.61, "r²SCAN+rVV10_phase": "Of the 78 bonds that its middle has as cut, it has broken 0, and it has made 0 new. As vectors they lie 0.07 Å from the crystal's. The coordination there is 6.7. So it keeps its phase.", "energies": {"about": "The film's energy over that of its crystal under the same strain, for the area of its two faces, so it's their mean.", "surface_energy_J_per_m2": {"r²SCAN+rVV10": 1.855, "r²SCAN": 1.597, "PBEsol": 1.497, "LDA": 1.751, "one-shot HSE06": 1.444, "HSE06": 1.439, "spread_as_percent_of_the_main_value": 22}, "the_compound's_usual_phase": "monoclinic (P2₁/c)", "the_film's_energy_over_that_phase's_crystal_meV_per_cation": {"r²SCAN+rVV10": 505.8, "r²SCAN": 440.6, "PBEsol": 408.0, "LDA": 458.6, "one-shot HSE06": 395.5, "HSE06": 393.7}, "its_own_crystal's_part_of_that_meV_per_cation": {"r²SCAN+rVV10": 18.8, "r²SCAN": 21.1, "PBEsol": 15.0, "LDA": -1.3, "one-shot HSE06": 16.3, "HSE06": 15.9}}, "r²SCAN+rVV10_stress": {"about": "The film's stress beyond its crystal's, as the mean of its two faces. It's positive where a face would shrink, and x is along the cell's first axis.", "surface_stress_N_per_m": {"xx": 0.98, "yy": 5.87, "xy": 0.0}, "the_crystal's_own_GPa": {"xx": -5.49, "yy": -6.01, "xy": 0.03}}, "levels_eV": {"the_top's_vacuum_over_the_bottom's": {"r²SCAN+rVV10": 0.0, "r²SCAN": 0.0, "PBEsol": 0.0, "LDA": 0.0, "HSE06": 0.0}, "about_the_edges": "Against the vacuum beside each face. The film's own edges are its last filled and first empty levels, wherever in the film they lie. The crystal's edges are those of the bulk, placed by the mean potential at the middle layers' cations, so they leave out surface states and confinement.", "the_film's_own_edges": {"r²SCAN+rVV10": {"top": {"ionisation_energy": 6.64, "electron_affinity": 2.34}, "bottom": {"ionisation_energy": 6.64, "electron_affinity": 2.34}, "gap": 4.31}, "one-shot HSE06": {"top": {"ionisation_energy": 7.41, "electron_affinity": 1.89}, "bottom": {"ionisation_energy": 7.41, "electron_affinity": 1.88}, "gap": 5.53}, "HSE06": {"top": {"ionisation_energy": 7.37, "electron_affinity": 1.96}, "bottom": {"ionisation_energy": 7.37, "electron_affinity": 1.96}, "gap": 5.41}}, "the_crystal's_edges": {"r²SCAN+rVV10": {"top": {"ionisation_energy": 6.88, "electron_affinity": 2.46}, "bottom": {"ionisation_energy": 6.88, "electron_affinity": 2.45}, "gap": 4.43}, "one-shot HSE06": {"top": {"ionisation_energy": 7.62, "electron_affinity": 2.0}, "bottom": {"ionisation_energy": 7.62, "electron_affinity": 1.99}, "gap": 5.62}, "HSE06": {"top": {"ionisation_energy": 7.58, "electron_affinity": 2.06}, "bottom": {"ionisation_energy": 7.58, "electron_affinity": 2.05}, "gap": 5.52}}}, "r²SCAN+rVV10_structure": {"about": "Coordinations are Hoppe's effective ones, with their weighted bond lengths. An anion's charge is Bader's, with its hydrogens'. A face's anions are those down to 1.2 Å under its outer layer of cations.", "space_group_within_0.05_A": "P2_1", "its_cut_leaves_two_like_faces": true, "the_crystal": {"coordination": 6.8, "bond_A": 2.116, "bader_charge_e": 2.65, "anions": ["4 O on 3 cations at 2.06 Å, -1.29 e", "4 O on 4 cations at 2.18 Å, -1.35 e"]}, "layers_of_cations_from_the_top": {"coordination": [5.2, 6.9, 6.7, 6.8, 6.8, 6.7, 6.9, 5.2], "bond_A": [2.073, 2.118, 2.119, 2.116, 2.116, 2.119, 2.118, 2.073], "bader_charge_e": [2.59, 2.65, 2.64, 2.65, 2.65, 2.64, 2.65, 2.59]}, "spacings_between_them_A": [1.895, 2.036, 2.037, 2.001, 2.037, 2.036, 1.896], "their_changes_from_the_crystal's_percent": [-5.7, 1.3, 1.4, -0.4, 1.4, 1.3, -5.6], "each_face's_anions_and_any_foreign_ones_inside": {"top": ["1 O on 2 cations at 2.02 Å, -1.26 e", "4 O on 3 cations at 2.09 Å, -1.30 e"], "bottom": ["1 O on 2 cations at 2.02 Å, -1.26 e", "4 O on 3 cations at 2.09 Å, -1.30 e"]}, "cell_A": [[5.105, 0.0, 0.0], [0.0, 6.592, 0.0], [0.0, 0.0, 30.2]], "fractional_positions": {"O": "0.9070 0.8387 0.7676; 0.7666 0.3915 0.7376; 0.2470 0.3479 0.7306; 0.2149 0.9086 0.7069; 0.7011 0.0700 0.6923; 0.7513 0.6598 0.6738; 0.2590 0.5912 0.6618; 0.3188 0.1689 0.6405; 0.8201 0.3378 0.6291; 0.7600 0.9147 0.6044; 0.2475 0.8482 0.5952; 0.1783 0.4299 0.5715; 0.6774 0.5932 0.5620; 0.7475 0.1759 0.5380; 0.2577 0.1072 0.5291; 0.3281 0.6886 0.5045; 0.8282 0.8520 0.4955; 0.7577 0.4335 0.4709; 0.2476 0.3646 0.4620; 0.1775 0.9474 0.4380; 0.6785 0.1108 0.4286; 0.7476 0.6925 0.4048; 0.2603 0.6260 0.3957; 0.3204 0.2029 0.3709; 0.8193 0.3717 0.3596; 0.7589 0.9495 0.3382; 0.2513 0.8808 0.3262; 0.2003 0.4707 0.3076; 0.7139 0.6320 0.2933; 0.7469 0.1929 0.2694; 0.2667 0.1490 0.2625; 0.4074 0.7019 0.2324", "Hf": "0.9721 0.1047 0.7373; 0.0242 0.6223 0.7243; 0.5377 0.3643 0.6806; 0.4623 0.8799 0.6555; 0.9605 0.6188 0.6095; 0.0435 0.1443 0.5917; 0.5453 0.8818 0.5425; 0.4614 0.3999 0.5238; 0.9615 0.1406 0.4763; 0.0454 0.6588 0.4575; 0.5437 0.3964 0.4083; 0.4607 0.9219 0.3905; 0.9625 0.6608 0.3446; 0.0376 0.1764 0.3195; 0.5241 0.9183 0.2757; 0.4721 0.4359 0.2628"}}, "run_times": ["a crystal's r²SCAN+rVV10 relaxation in VASP, with steps from PET-MAD (12 atoms): 473 s on 16 vCPUs (AMD EPYC).", "a crystal's r²SCAN+rVV10 relaxation in VASP, with steps from PET-MAD (12 atoms): 382 s on 8 vCPUs (AMD EPYC).", "a search of the faces with the learned potential PET-MAD, 3 runs (48 atoms): 156 to 195 s each on 16 vCPUs (AMD EPYC, Intel Xeon).", "a film's r²SCAN+rVV10 relaxation in VASP, with steps from PET-MAD (48 atoms): 519 s on 16 vCPUs (Intel Xeon).", "relaxations with the learned potential PET-MAD, 2 runs (48 atoms): 28 to 41 s each on 8 vCPUs (AMD EPYC, Intel Xeon).", "a film's single points in VASP, in r²SCAN+rVV10, r²SCAN, PBEsol and the LDA, with Bader's charges by critic2 (48 atoms): 551 s on 16 vCPUs (AMD EPYC).", "a film's one-shot HSE06 single point in VASP, after one in r²SCAN+rVV10 (48 atoms): 478 s on 16 vCPUs (AMD EPYC).", "a film's HSE06 single point in VASP, after one in r²SCAN+rVV10 (48 atoms): 4,397 s on 32 vCPUs (Intel Xeon).", "a crystal's single points in VASP, in r²SCAN+rVV10, r²SCAN, PBEsol and the LDA, with Bader's charges by critic2, 2 runs (12 atoms): 150 to 165 s each on 8 vCPUs (AMD EPYC, Intel Xeon).", "a crystal's one-shot HSE06 single point in VASP, after one in r²SCAN+rVV10, 3 runs (12 atoms): 103 to 135 s each on 8 vCPUs (AMD EPYC, Intel Xeon).", "a crystal's HSE06 single point in VASP, after one in r²SCAN+rVV10, 2 runs (12 atoms): 797 to 998 s each on 16 vCPUs (AMD EPYC).", "a crystal's single points in VASP, in r²SCAN+rVV10, r²SCAN, PBEsol and the LDA, with Bader's charges by critic2 (12 atoms): 176 s on 16 vCPUs (AMD EPYC).", "a crystal's HSE06 single point in VASP, after one in r²SCAN+rVV10 (12 atoms): 583 s on 32 vCPUs (AMD EPYC)."]}